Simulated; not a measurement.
{"formula": "K4BiNp3S8", "space_group": "R-3m", "property": "refractive index and optical absorption", "method": {"name": "r²SCAN+rVV10 by independent particles, moved to HSE06's gap, without excitons, local fields, phonons or spin–orbit coupling", "program": "dft", "known_error": "In our test on PbTe, whose gap spin–orbit coupling nearly closes, this method falsely made it a solar cell of 28% efficiency."}, "notes": ["Spin–orbit coupling, which is left out, splits a partly filled f shell, and may change the gap and this spectrum markedly.", "The onsets share the error of HSE06's gap. We have no test on such magnets, and in our tests on four magnetic dioxides of actinides HSE06 missed the measured gap by 0.3 eV on average.", "The remaining notes are on the crystal's structure and ground state.", "A partly filled 5f shell has several states in r²SCAN, and a calculation can end in one that is up to 0.1 eV per atom above the lowest, with another gap and another ranking of the magnetic orders.", "The ground state's moments on neptunium are the spins alone, without the orbital moments that spin–orbit coupling brings. The real moments on neptunium, and their order, may be quite different, or they may vanish.", "r²SCAN puts the filled 5f levels of neptunium too high and the empty ones too low, so the real gap may be much wider than r²SCAN's.", "The ground state's two gaps alone don't show whether spin–orbit coupling has inverted the bands.", "With spin–orbit coupling a gap in r²SCAN+rVV10 is usually too narrow, unless the bands are inverted, so it needn't be nearer the real one than the gap without.", "r²SCAN+rVV10 can choose the wrong magnetic order, or give one to a crystal that really has none."], "caution": "Some of these results are doubtful; see the notes after them.", "values": {"refractive_index_at_long_wavelengths": 2.45, "electronic_permittivity": 6.0, "refractive_index_at_589_nm": 2.42, "refractive_index_at_589_nm_by_polarisation": {"across c": 2.49, "along c": 2.4}, "birefringence_at_long_wavelengths": 0.358, "birefringence_at_589_nm": 0.088, "abbe_number": null, "onset_of_direct_absorption_at_1_per_μm_eV": 1.65, "onset_above_band_gap_eV": 0.03, "onset_of_direct_absorption_at_10_per_μm_eV": 1.89, "direct_absorption_at_589_nm_per_μm": 16, "efficiency_of_an_ideal_solar_cell_0.5_μm_thick_by_direct_absorption_percent": 29.0}, "structure": {"cell": {"a": 8.281, "c": 21.828}, "sites": [["K", "3a", 0, 0, 0], ["K", "9e", 0.5, 0, 0], ["Bi", "3b", 0, 0, 0.5], ["Np", "9d", 0.5, 0, 0.5], ["S", "6c", 0, 0, 0.2361], ["S", "18h", 0.1655, 0.8345, 0.0964]], "relaxed_in": "r²SCAN+rVV10", "starting_structure": "a calculated one from the Alexandria database"}, "ground_state": {"method": "r²SCAN+rVV10", "program": "dft", "energy_above_hull_meV_per_atom": 0, "magnetic_order": "ferromagnetic", "kind_of_order_is_decided_in_this_method": false}, "notes_on_the_results": {"notes": ["Spin–orbit coupling takes much of r²SCAN+rVV10's gap, so this spectrum, which lacks it, may be far from the real one.", "Every transition is moved up by 0.87 eV, which makes the least direct gap 1.62 eV, as in HSE06. That is also its band gap. The calculated cell is nearly 4 copies of a smaller one, whose bands it folds together, so the least direct gap here may be an indirect gap of that smaller cell.", "The transition across r²SCAN+rVV10's least direct gap, at Γ in this cell's folded zone, is weak: its Kane energy 2|p|²/m is 0.26 eV, as a mean over polarisations (0.39 across c and 0.00 along c). Several states lie at each end, and the Kane energy is summed over those at one end. The first transition at that point whose mean Kane energy is 1 eV or more lies 0.21 eV higher.", "Some polarisation reaches 1 per μm at 1.64 eV, and at 2.08 eV all of them do, a spread of 0.44 eV. By axis, it is first reached at 1.64 eV across c and 2.08 eV along c.", "Up to 9 eV, the mean ε₂, smoothed by 0.1 eV, has peaks of 3.8 at 2.0 eV, 1.5 at 3.3 eV and 9.6 at 5.1 eV.", "Light of 589 nm lies above the direct gap, so the index there is the real part of a complex one, which we haven't tested and which can change fast with the wavelength. The mean index doesn't rise from 656 nm to 486, where it is 3.05 and 2.31, so it has no Abbe number.", "Sunlight (AM1.5G) offers 24.8 mA/cm² above the band gap of 1.62 eV, of which a film 500 nm thick on a mirror, with no reflection at its front, absorbs 23.9. With only the radiative loss of a perfect absorber with that gap, a film's efficiency would be 29.0%. That is as uncertain as the absorption near the edge.", "The shift exceeds the gap that it corrects, so the strength of the absorption near the edge is uncertain. Where that absorption is strong, the index is uncertain too, even at long wavelengths. In a magnet one shift for all transitions is crude, and those within an ion's own shell, which colour many such crystals, are missing. With Bi and Np, spin–orbit coupling could lower the edge by anything from almost nothing to about 1.2 eV, and no value from this spectrum is corrected for that. If p, d or f levels of Bi and Np form a band edge, spin–orbit coupling mixes them, which can brighten a weak or forbidden transition, though not one that parity forbids, and can shrink the spread between polarisations. r²SCAN+rVV10 misplaces the f levels of Np, so the transitions from or to them are unreliable.", "The remaining notes are on the crystal's structure and ground state.", "The magnetic order is undecided, since the lowest states are too close to rank with confidence.", "The gap depends on the order: in r²SCAN+rVV10 and on the same k-points, another state, with opposed spins and no net moment, has a gap that is 0.16 eV wider."]}, "run_times": {"this_property": ["HSE06 single point with band energies, 2 runs (16 atoms, 16 k-points, bands at 2 k-points, spin-polarised): 4.5 to 7.5 min each on 16 vCPUs (Intel Xeon).", "PBEsol+U single point, with its SCF unconverged (16 atoms, 9 k-points, spin-polarised): 52 s on 4 vCPUs (Intel Xeon).", "PBEsol+U single point, 2 runs (16 atoms, 9 k-points, spin-polarised): 19 s to 2.8 min each on 4 vCPUs (Intel Xeon).", "PBEsol+U search for the lowest filling of the orbitals (16 atoms, 9 k-points, spin-polarised, light settings): 3.8 min on 4 vCPUs (Intel Xeon).", "r²SCAN+rVV10 single point with independent-particle optics, 2 runs (16 atoms, 98 k-points, spin-polarised): 1.9 min (1 k-point for the optics, 61 empty bands) and 11 min (114 empty bands, k·p interpolation between the k-points) on 16 vCPUs (Intel Xeon).", "Together these used 7.1 vCPU-hours."]}}